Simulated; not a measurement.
{"molecule": "Ta(CF3)Cl4", "what": "How tetrachloro(trifluoromethyl)tantalum ionises, takes up an electron and breaks into ions, in the gas", "formula": "CCl4F3Ta", "ligands": {"CF3": "trifluoromethyl"}, "about": "Each species is calculated as one molecule in vacuum, in its lowest form found. Molecules are chosen to fill series, and some have never been made.", "series": ["The ions of TaCl4X, in the gas", "Ions by the loss of X from TaCl4X, in the gas", "Ions by the loss of Cl from TaCl4X, in the gas"], "method": {"program": "PySCF 2.15.1, with density fitting. Our own code converges most of its orbitals, by direct minimisation, moves the atoms, and does some of its sums in a faster order.", "structures": "Relaxed in ωB97X-D3(BJ) and def2-TZVP (def2-SVP on C and H past 12 atoms), with core potentials beyond Kr, and with diffuse s and p functions for an anion. Differences of its forces gave the harmonic vibrations. Hirshfeld's charges and spins rest on spherical, spin-restricted Hartree–Fock atoms in their ground configurations, with fractional fillings.", "search": "A neutral's shapes, conformers and spins were searched with the learned potential OrbMol-v2, and then with DFT. Each ion was relaxed in its likely spins, first in def2-SVP, from the neutral's structure, from forms that the potential proposed and, with up to 8 atoms, from stretched and bent ones. It's the lowest form that any start reached, even if its bonds changed. Other isomers weren't searched for, and may lie lower. For Ta(CF3)Cl4⁺, a low form with other bonds that the search had passed over was then tried in ωB97M-V. Whatever its spin, such a further form is given only if, with the shared terms, it's over 0.05 eV below the first in ωB97M-V, and below it in another functional too.", "energies": "Differences of single points on those structures, with all electrons and scalar relativity (X2C), in x2c-TZVPPall with diffuse s, p and d functions (on H, x2c-TZVPall with a diffuse s). Each electronic state is the lowest found in ωB97X-D3(BJ), and the other methods start from it. Open shells are unrestricted, and so is a singlet where that was found to lower it. The main method is ωB97M-V, whose VV10 term is added after convergence, and B2GP-PLYP is a double hybrid. Each species has the spin that is lowest in ωB97M-V, unless all three other functionals put another lower. PBE0, and r²SCAN more so, tend to spread a hole or an extra electron too widely, which makes such ions too stable. An anion counts only if it holds its electron, in ωB97M-V and at its own structure, since the energy of one that doesn't depends on the basis.", "shared_terms": "Every method's value includes the same spin–orbit shift, from two-component X2C with Boettger's screening, in a split-valence basis, with 30% exact and 70% non-collinear Slater exchange, whose spin part is scaled where a transition metal's spin would otherwise change. In tests that scaling itself lowered a state by up to 0.14 eV (2% of an ionisation energy), and which states had it isn't recorded. The shift can also miss much of a degenerate level's lowering, which matters most in small radicals of heavy metals. Adiabatic values and thresholds are for 0 K, with the same unscaled zero-point energies. Vertical ones have none. An affinity is positive where the anion lies below the neutral.", "neutrals_whose_search_was_refined_in_PBE0-D3(BJ)_in_dft": ["Ta(CF3)Cl4", "TaCl4", "CF3", "Ta(CF3)Cl3"]}, "checks_against_measurements": ["On 24 measured vertical ionisation energies of transition metals' compounds (d⁰ and d¹⁰ halides and oxides, metallocenes and two carbonyls), ωB97M-V is off by a mean of 0.22 eV (2.3%), which passes the limit of 5% that was set beforehand, as do its trends. It had no case like this one, so this counts as unchecked.", "On 23 measured adiabatic ionisation energies of transition metals' compounds (small oxides, carbonyls, Cp compounds and three monofluorides), ωB97M-V is off by a mean of 0.22 eV (2.9%), which passes the limit of 5% that was set beforehand, as do its trends. It had no case like this one, so this counts as unchecked.", "On 36 measured adiabatic electron affinities of transition metals' compounds (mostly oxides and carbonyls, with only two halides), ωB97M-V is off by a mean of 0.20 eV (9.8%), which passes the limit of 12% that was set beforehand, as do its trends. It had no case like this one, so this counts as unchecked.", "On 14 measured vertical detachment energies (two thirds of them of metal halides' closed-shell anions), ωB97M-V is off by a mean of 0.13 eV (2.7%), but that is too few to judge. It gave no value for 1 more. Its mean signed error is -2.0%, and its largest is 0.22 eV. Its differences between related molecules are 17% off, and 5 of the 5 that are clearly not zero have the right sign. The other methods' mean errors are PBE0-D3(BJ) 11.1% on 14, r²SCAN-D4 15.0% on 14, B2GP-PLYP-D3(BJ) 5.4% on 14, CCSD(T) 1.2% on 14.", "On 16 measured thresholds of dissociative ionisation (of halomethanes, three hydrides and three carbonyls), ωB97M-V is off by a mean of 0.25 eV (2.1%), which passes the limit of 3% that was set beforehand, as do its trends. It had no case like this one, so this counts as unchecked.", "Vertical affinities and the other thresholds have no check of their own."], "check_of_the_search": "120 of these molecules, of up to 25 atoms, were drawn at random and calculated again from other starts, with twice the search. Of 63 main-group ones, 59 kept their ionisation energies and adiabatic affinity within 0.05 eV (about 0.5% of an ionisation energy), and in 1 a value changed by over 0.2 eV or only one search found the ion. Of 57 with a transition metal, 54 kept their ionisation energies and adiabatic affinity within 0.05 eV (about 0.5% of an ionisation energy), and in none a value changed by over 0.2 eV or only one search found the ion.", "check_in_a_second_code": "Psi4 1.11 repeated ωB97M-V's single points for 56 small molecules drawn at random, from its own first guess and with no search for the electronic state. Of 99 adiabatic ionisation energies and affinities, 88 agree within 0.02 eV (about 0.2% of an ionisation energy, or 1% of an affinity), and 9 differ by over 0.1 eV. In 8 of those Psi4's total energies are the higher, as they would be if it stopped in a higher state. The median difference is 0.3 meV. ", "doubts": ["Some of these results are doubtful; see the notes after them."], "ionisation": {"vertical_ionisation_energy": {"eV": {"ωB97M-V": 11.05, "PBE0-D3(BJ)": 10.75, "r²SCAN-D4": 10.46, "B2GP-PLYP-D3(BJ)": 10.92}, "agreement": "They agree on its sign, and span 0.59 eV (5% of ωB97M-V's).", "of_which_eV": {"spin–orbit": 0.0}}, "adiabatic_ionisation_energy": {"eV": {"ωB97M-V": 9.14, "PBE0-D3(BJ)": 8.93, "r²SCAN-D4": 8.87, "B2GP-PLYP-D3(BJ)": 9.05}, "agreement": "They agree on its sign, and span 0.27 eV (3% of ωB97M-V's).", "of_which_eV": {"zero-point": 0.01, "spin–orbit": 0.0}}, "the_ion's_relaxation_from_the_neutral's_structure_in_ωB97M-V_eV": -1.93, "the_orbital_that_is_emptied_in_ωB97M-V": {"percent_on": {"Cl 3p": 37, "F 2p": 24, "C 2p": 16, "Ta 5d": 11, "C 2s": 8}, "rms_radius_Å": 2.1, "without_that_electron_it_is_a": "doublet"}}, "attachment": {"vertical_electron_affinity": {"eV": {"ωB97M-V": 2.42, "PBE0-D3(BJ)": 2.25, "r²SCAN-D4": 2.07, "B2GP-PLYP-D3(BJ)": 2.18}, "agreement": "They agree on its sign, and span 0.35 eV (14% of ωB97M-V's).", "of_which_eV": {"spin–orbit": 0.11}}, "adiabatic_electron_affinity": {"eV": {"ωB97M-V": 2.91, "PBE0-D3(BJ)": 2.66, "r²SCAN-D4": 2.51, "B2GP-PLYP-D3(BJ)": 2.66}, "agreement": "They agree on its sign, and span 0.40 eV (14% of ωB97M-V's).", "of_which_eV": {"zero-point": 0.05, "spin–orbit": 0.05}}, "anion's_vertical_detachment_energy": {"eV": {"ωB97M-V": 3.36, "PBE0-D3(BJ)": 3.15, "r²SCAN-D4": 2.96, "B2GP-PLYP-D3(BJ)": 3.09}, "agreement": "They agree on its sign, and span 0.40 eV (12% of ωB97M-V's).", "of_which_eV": {"spin–orbit": 0.07}}, "the_ion's_relaxation_from_the_neutral's_structure_in_ωB97M-V_eV": -0.5, "the_extra_electron's_orbital_in_the_relaxed_anion_in_ωB97M-V": {"percent_on": {"Ta 5d": 71, "Cl 3p": 21, "beyond the free atoms' filled and partly filled shells": 6}, "rms_radius_Å": 1.6, "without_that_electron_it_is_a": "singlet"}}, "breaking": {"a_threshold_is": "The least energy that an electron has to bring, for two parts at rest in their lowest forms. An ion can appear later than that, since no barrier or rate of breaking is calculated, and attachment happens only at the molecule's resonances, which aren't calculated either. A negative threshold means that the step gives out energy. To break a bond into neutrals or an ion pair, an electron usually has to excite the molecule first, which can take several eV more than the energy given. Only the breaks that are listed were calculated, and another, such as one within a ligand or the loss of H2 or HX, may need less.", "breaks": [{"parts": [{"species": "TaCl4", "name": "tantalum tetrachloride", "spins": {"TaCl4": "doublet", "TaCl4⁺": "singlet", "TaCl4⁻": "triplet"}, "in_ωB97M-V_eV": {"adiabatic ionisation energy": 7.26, "adiabatic electron affinity": 1.92}}, {"species": "CF3", "name": "trifluoromethyl radical", "spins": {"CF3": "doublet", "CF3⁺": "singlet", "CF3⁻": "singlet"}, "in_ωB97M-V_eV": {"adiabatic ionisation energy": 8.91, "adiabatic electron affinity": 1.84}}], "thresholds": [{"bond dissociation energy at 0 K": "Ta(CF3)Cl4 → TaCl4 + CF3", "eV": {"ωB97M-V": 2.11, "PBE0-D3(BJ)": 2.0, "r²SCAN-D4": 2.11, "B2GP-PLYP-D3(BJ)": 2.18}, "agreement": "They agree on its sign, and span 0.18 eV (9% of ωB97M-V's).", "of_which_eV": {"zero-point": -0.05, "spin–orbit": -0.02}}, {"dissociative ionisation": "e⁻ + Ta(CF3)Cl4 → TaCl4⁺ + CF3 + 2 e⁻", "eV": {"ωB97M-V": 9.37, "PBE0-D3(BJ)": 9.14, "r²SCAN-D4": 9.13, "B2GP-PLYP-D3(BJ)": 9.21}, "agreement": "They agree on its sign, and span 0.24 eV (3% of ωB97M-V's).", "of_which_eV": {"zero-point": -0.03, "spin–orbit": 0.0}, "dissociation_energy_of_Ta(CF3)Cl4⁺_into_these_in_ωB97M-V_eV": 0.22}, {"dissociative ionisation": "e⁻ + Ta(CF3)Cl4 → TaCl4 + CF3⁺ + 2 e⁻", "eV": {"ωB97M-V": 11.02, "PBE0-D3(BJ)": 11.09, "r²SCAN-D4": 11.23, "B2GP-PLYP-D3(BJ)": 11.25}, "agreement": "They agree on its sign, and span 0.23 eV (2% of ωB97M-V's).", "of_which_eV": {"zero-point": 0.01, "spin–orbit": -0.02}, "dissociation_energy_of_Ta(CF3)Cl4⁺_into_these_in_ωB97M-V_eV": 1.88}, {"dissociative attachment": "e⁻ + Ta(CF3)Cl4 → TaCl4⁻ + CF3", "eV": {"ωB97M-V": 0.19, "PBE0-D3(BJ)": 0.21, "r²SCAN-D4": 0.41, "B2GP-PLYP-D3(BJ)": 0.44}, "agreement": "They agree on its sign, and span 0.25 eV (132% of ωB97M-V's).", "of_which_eV": {"zero-point": -0.08, "spin–orbit": -0.04}, "dissociation_energy_of_Ta(CF3)Cl4⁻_into_these_in_ωB97M-V_eV": 3.1}, {"dissociative attachment": "e⁻ + Ta(CF3)Cl4 → TaCl4 + CF3⁻", "eV": {"ωB97M-V": 0.27, "PBE0-D3(BJ)": 0.51, "r²SCAN-D4": 0.6, "B2GP-PLYP-D3(BJ)": 0.53}, "agreement": "They agree on its sign, and span 0.33 eV (122% of ωB97M-V's).", "of_which_eV": {"zero-point": -0.13, "spin–orbit": -0.02}, "dissociation_energy_of_Ta(CF3)Cl4⁻_into_these_in_ωB97M-V_eV": 3.19}, {"ion pair": "e⁻ + Ta(CF3)Cl4 → TaCl4⁺ + CF3⁻ + e⁻", "eV": {"ωB97M-V": 7.53, "PBE0-D3(BJ)": 7.64, "r²SCAN-D4": 7.63, "B2GP-PLYP-D3(BJ)": 7.55}, "agreement": "They agree on its sign, and span 0.11 eV (1% of ωB97M-V's).", "of_which_eV": {"zero-point": -0.11, "spin–orbit": 0.0}}]}, {"parts": [{"species": "Ta(CF3)Cl3", "name": "trichloro(trifluoromethyl)tantalum", "spins": {"Ta(CF3)Cl3": "doublet", "Ta(CF3)Cl3⁺": "singlet", "Ta(CF3)Cl3⁻": "triplet"}, "in_ωB97M-V_eV": {"adiabatic ionisation energy, to Ta(CF3)Cl3⁺ (rearranged)": 6.78, "adiabatic electron affinity": 2.34}, "notes": ["Ta(CF3)Cl3⁺ has 1 stretched or broken F–C bond (2.71 Å) and 1 new Ta–F contact at a bonding distance (1.83 Å).", "In the search's def2-SVP, the lowest form with the neutral's bonds is a singlet 0.8 eV higher, which may not be a minimum."]}, {"species": "Cl", "name": "chlorine atom", "spins": {"Cl": "doublet", "Cl⁺": "triplet", "Cl⁻": "singlet"}, "in_ωB97M-V_eV": {"adiabatic ionisation energy": 12.99, "adiabatic electron affinity": 3.59}}], "thresholds": [{"bond dissociation energy at 0 K": "Ta(CF3)Cl4 → Ta(CF3)Cl3 + Cl", "eV": {"ωB97M-V": 3.64, "PBE0-D3(BJ)": 3.72, "r²SCAN-D4": 3.89, "B2GP-PLYP-D3(BJ)": 3.83}, "agreement": "They agree on its sign, and span 0.25 eV (7% of ωB97M-V's).", "of_which_eV": {"zero-point": -0.06, "spin–orbit": -0.08}}, {"dissociative ionisation": "e⁻ + Ta(CF3)Cl4 → Ta(CF3)Cl3⁺ (rearranged) + Cl + 2 e⁻", "eV": {"ωB97M-V": 10.42, "PBE0-D3(BJ)": 10.56, "r²SCAN-D4": 10.54, "B2GP-PLYP-D3(BJ)": 10.43}, "agreement": "They agree on its sign, and span 0.14 eV (1% of ωB97M-V's).", "of_which_eV": {"zero-point": -0.06, "spin–orbit": -0.05}, "dissociation_energy_of_Ta(CF3)Cl4⁺_into_these_in_ωB97M-V_eV": 1.28}, {"dissociative ionisation": "e⁻ + Ta(CF3)Cl4 → Ta(CF3)Cl3 + Cl⁺ + 2 e⁻", "eV": {"ωB97M-V": 16.63, "PBE0-D3(BJ)": 16.7, "r²SCAN-D4": 16.92, "B2GP-PLYP-D3(BJ)": 16.72}, "agreement": "They agree on its sign, and span 0.29 eV (2% of ωB97M-V's).", "of_which_eV": {"zero-point": -0.06, "spin–orbit": -0.05}, "dissociation_energy_of_Ta(CF3)Cl4⁺_into_these_in_ωB97M-V_eV": 7.48}, {"dissociative attachment": "e⁻ + Ta(CF3)Cl4 → Ta(CF3)Cl3⁻ + Cl", "eV": {"ωB97M-V": 1.3, "PBE0-D3(BJ)": 1.5, "r²SCAN-D4": 1.75, "B2GP-PLYP-D3(BJ)": 1.64}, "agreement": "They agree on its sign, and span 0.45 eV (35% of ωB97M-V's).", "of_which_eV": {"zero-point": -0.1, "spin–orbit": -0.06}, "dissociation_energy_of_Ta(CF3)Cl4⁻_into_these_in_ωB97M-V_eV": 4.21}, {"dissociative attachment": "e⁻ + Ta(CF3)Cl4 → Ta(CF3)Cl3 + Cl⁻", "eV": {"ωB97M-V": 0.05, "PBE0-D3(BJ)": 0.2, "r²SCAN-D4": 0.32, "B2GP-PLYP-D3(BJ)": 0.32}, "agreement": "They leave its sign open, as one is within 0.05 eV of zero, and span 0.27 eV.", "of_which_eV": {"zero-point": -0.06, "spin–orbit": -0.04}, "dissociation_energy_of_Ta(CF3)Cl4⁻_into_these_in_ωB97M-V_eV": 2.97}, {"ion pair": "e⁻ + Ta(CF3)Cl4 → Ta(CF3)Cl3⁺ (rearranged) + Cl⁻ + e⁻", "eV": {"ωB97M-V": 6.84, "PBE0-D3(BJ)": 7.04, "r²SCAN-D4": 6.97, "B2GP-PLYP-D3(BJ)": 6.92}, "agreement": "They agree on its sign, and span 0.20 eV (3% of ωB97M-V's).", "of_which_eV": {"zero-point": -0.06, "spin–orbit": -0.01}}]}], "notes": ["In ωB97M-V the lowest dissociative ionisation here is e⁻ + Ta(CF3)Cl4 → TaCl4⁺ + CF3 + 2 e⁻, at 9.37 eV. It's the lowest in the other methods too.", "In ωB97M-V the lowest dissociative attachment here is e⁻ + Ta(CF3)Cl4 → Ta(CF3)Cl3 + Cl⁻, at 0.05 eV. It's the lowest in the other methods too."]}, "structures": [{"species": "Ta(CF3)Cl4", "spin": "singlet", "in_ωB97X-D3(BJ)": {"parts": [{"part": "Ta", "count": 1, "Hirshfeld_charge_e": 0.59}, {"part": "CF3", "count": 1, "distances_Å": {"Ta–C": 2.246}, "Hirshfeld_charge_e": -0.18}, {"part": "Cl", "count": 2, "distances_Å": {"Ta–Cl": 2.253}, "Hirshfeld_charge_e": -0.08}, {"part": "Cl", "count": 2, "distances_Å": {"Ta–Cl": 2.288}, "Hirshfeld_charge_e": -0.12}], "angles_degrees": {"C–Ta–Cl": [82, 120, 124], "Cl–Ta–Cl": [94, 116, 164]}, "zero_point_energy_eV": 0.519, "atoms_Å": "Ta 0.000 0.000 0.000; F 1.283 -0.345 2.851; C 0.415 -0.916 2.008; F -0.859 -0.637 2.481; F 0.600 -2.235 2.130; Cl 1.504 0.103 -1.675; Cl -0.651 -2.140 -0.479; Cl 0.781 1.874 1.055; Cl -2.027 0.897 -0.454"}}, {"species": "Ta(CF3)Cl4⁺", "spin": "doublet", "⟨S²⟩_in_ωB97M-V": 0.75, "starts_relaxed": {"by the learned potential": 19, "by DFT": 3}, "in_ωB97X-D3(BJ)": {"parts": [{"part": "Ta", "count": 1, "Hirshfeld_charge_e": 0.68, "Hirshfeld_spin": 0.08}, {"part": "CF3", "count": 1, "distances_Å": {"Ta–C": 2.935}, "Hirshfeld_charge_e": 0.15, "Hirshfeld_spin": 0.81}, {"part": "Cl", "count": 4, "distances_Å": {"Ta–Cl": 2.214}, "Hirshfeld_charge_e": 0.04, "Hirshfeld_spin": 0.03}], "angles_degrees": {"C–Ta–Cl": [76, 180], "Cl–Ta–Cl": [104, 114]}, "zero_point_energy_eV": 0.533, "atoms_Å": "Ta 0.000 0.000 0.000; F 1.055 -0.218 -3.345; C 0.978 0.870 -2.628; F 0.088 1.714 -3.073; F 2.140 1.421 -2.406; Cl -1.601 -0.606 -1.404; Cl 1.903 -1.100 -0.263; Cl 0.238 2.191 0.214; Cl -0.733 -0.658 1.973"}}, {"species": "Ta(CF3)Cl4⁻", "spin": "doublet", "⟨S²⟩_in_ωB97M-V": 0.75, "starts_relaxed": {"by the learned potential": 19, "by DFT": 3}, "in_ωB97X-D3(BJ)": {"parts": [{"part": "Ta", "count": 1, "Hirshfeld_charge_e": 0.42, "Hirshfeld_spin": 0.78}, {"part": "CF3", "count": 1, "distances_Å": {"Ta–C": 2.29}, "Hirshfeld_charge_e": -0.45, "Hirshfeld_spin": 0.04}, {"part": "Cl", "count": 2, "distances_Å": {"Ta–Cl": 2.319}, "Hirshfeld_charge_e": -0.22, "Hirshfeld_spin": 0.06}, {"part": "Cl", "count": 1, "distances_Å": {"Ta–Cl": 2.317}, "Hirshfeld_charge_e": -0.19, "Hirshfeld_spin": 0.01}, {"part": "Cl", "count": 1, "distances_Å": {"Ta–Cl": 2.422}, "Hirshfeld_charge_e": -0.35, "Hirshfeld_spin": 0.06}], "angles_degrees": {"C–Ta–Cl": [84, 88, 174], "Cl–Ta–Cl": [91, 95, 110, 124, 125]}, "zero_point_energy_eV": 0.473, "atoms_Å": "Ta 0.000 0.000 0.000; F 2.627 -0.415 1.575; C 1.481 -1.137 1.326; F 1.020 -1.473 2.579; F 1.942 -2.329 0.814; Cl 1.693 0.242 -1.566; Cl -1.297 -1.903 0.256; Cl 0.073 1.744 1.527; Cl -1.707 1.016 -1.387"}}], "notes_on_the_results": {"doubts": ["The singlet of TaCl4⁻ lies too close to its triplet to be sure of its spin."]}, "run_times": ["ωB97X-D3(BJ) relaxations of a neutral species, with its vibrations, and its single points in four functionals and with spin–orbit coupling, and its ions at that structure, its Hartree–Fock orbitals and its dipole in small fields, in PySCF, 3 runs (5 to 9 atoms): 790 to 1,647 s each on 8 vCPUs (AMD EPYC).", "search over the ions' shapes, conformers and spins, with the learned potential OrbMol-v2, 4 runs (4 to 9 atoms): 17 to 44 s each on 4 vCPUs (AMD EPYC).", "ωB97X-D3(BJ) relaxations of a cation, with its vibrations, and its single points in four functionals and with spin–orbit coupling, in PySCF, 4 runs (5 to 9 atoms): 286 to 1,866 s each on 8 vCPUs (AMD EPYC).", "ωB97X-D3(BJ) relaxations of an anion, with its vibrations, and its single points in four functionals and with spin–orbit coupling, in PySCF, 3 runs (5 to 9 atoms): 1,325 to 2,858 s each on 8 vCPUs (AMD EPYC, Intel Xeon).", "ωB97X-D3(BJ) relaxations of a neutral species, with its vibrations, and its single points in four functionals and with spin–orbit coupling, and its ions at that structure, its Hartree–Fock orbitals and its dipole in small fields, in PySCF, 2 runs (1 to 4 atoms): 20 to 141 s each on 4 vCPUs (AMD EPYC).", "ωB97X-D3(BJ) relaxations of a cation, with its vibrations, and its single points in four functionals and with spin–orbit coupling, in PySCF, 2 runs (1 to 4 atoms): 14 to 104 s each on 4 vCPUs (AMD EPYC).", "ωB97X-D3(BJ) relaxations of an anion, with its vibrations, and its single points in four functionals and with spin–orbit coupling, in PySCF, 2 runs (1 to 4 atoms): 13 to 121 s each on 4 vCPUs (AMD EPYC)."]}